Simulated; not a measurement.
{"formula": "VNi6Pt", "space_group": "P-6m2", "property": "optical response and colour of a metal", "method": {"name": "r²SCAN", "program": "dft", "known_error": "In our tests on 21 metals, its reflectance near 633 nm missed the measured one by 4 percentage points in the median, but by 19 to 28 in copper, TiN and AuAl₂, and in an earlier test by 38 in VN."}, "notes": ["The spectrum is that of independent particles, without local fields or spin–orbit coupling. The free electrons' damping isn't calculated, but taken as 0.1 eV. The transitions between bands are smeared by 0.1 eV, and their lifetimes, which would smooth peaks and dips, are left out.", "A reflectance is a flat surface's at normal incidence, and the colour is that of its mirror reflection in daylight. They and ε are means over polarisations. The film is free-standing and has that mean ε, and the sunlight is AM1.5G. The sphere is far smaller than the wavelength, and a value for a range is a mean over photon energy.", "These are the figures of the magnetic order that is given, and can change much with that order. The plasma energy and colour can be far off if the moments are false.", "The lowest plasmon is taken as the first energy at which ε₁ rises through zero with an ε₂ under 2, or under 5 if that zero is sharp.", "The remaining notes are on the crystal's structure and ground state.", "r²SCAN can give a metal moments that are too large, or that the real one lacks, and can choose the wrong order."], "structure": {"cell": {"a": 5.053, "c": 4.107}, "sites": [["V", "1a", 0, 0, 0], ["Ni", "3j", 0.5036, 0.4964, 0], ["Ni", "3k", 0.8329, 0.1671, 0.5], ["Pt", "1d", "1/3", "2/3", 0.5]], "relaxed_in": "r²SCAN", "starting_structure": "a calculated one from the Alexandria database"}, "values": {"unscreened_plasma_energy_of_free_electrons_eV": 3.58, "polarisation_of_plasmon_and_onset": "none, as they are those of the mean ε", "lowest_plasmon_eV": null, "interband_onset_eV": null, "reflectance_percent": {"450 nm": 65, "550 nm": 67, "633 nm": 67, "650 nm": 67}, "permittivity_at_633_nm": {"ε1": -11, "ε2": 30}, "interband_ε2": {"0.5 eV": 154, "0.75 eV": 82, "1 eV": 60, "1.25 eV": 46, "1.5 eV": 38, "2 eV": 29, "3 eV": 16, "5 eV": 6.4}, "plasmonic_quality_−ε1/ε2_at_633_nm": 0.37, "colour_CIELAB": {"L*": 85, "a*": 0, "b*": 2, "C*": 2}, "sunlight_absorbed_by_an_opaque_piece_percent": 30, "daylight_through_a_10_nm_film_percent": 15, "width_of_hyperbolic_range_eV": 0.0, "absorption_of_a_small_sphere_in_water_um2_per_um3": {"400 to 700 nm": 11, "700 to 1350 nm": 3.2}, "mean_interband_ε2_from_800_to_2500_nm": 69}, "ground_state": {"method": "r²SCAN", "program": "dft", "energy_above_hull_meV_per_atom": 112, "magnetic_order": "ferrimagnetic"}, "notes_on_the_results": {"notes": ["The free electrons' plasma energy is 3.58 eV (3.6 across c and 3.5 along c). The mean ε₁ first rises through zero at 9.09 eV, but with an ε₂ of 2.3 that is too damped to count as a plasmon. With such a loss a zero counts only if its width is under a fifth of its energy, and this one's width is 7.77 eV. The mean ε has no plasmon up to 24 eV.", "The mean ε₂ of the transitions between bands is already over 1 at 0.3 eV, the lowest energy that is looked at, so no onset is given.", "The absorption of a small sphere of it in water has no strong, clear peak between 0.5 and 5 eV, but rises to 84 μm² per μm³ by 5 eV. The sphere's plasmon needs ε₁ near −3.5 and a small ε₂."]}, "run_times": {"this_property": ["r²SCAN single point with independent-particle optics (8 atoms, 12×12×12 k-mesh, 143 bands, k·p interpolation between the k-points, spin-polarised): 3.8 min on 4 vCPUs (AMD EPYC)."]}}